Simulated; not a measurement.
{"formula": "ScWN3", "space_group": "R3c", "property": "surface energy and band edges", "of": {"face": "(1 0 -1 4)", "terminations": ["half a plane of N, with N at 0.65 Å and Sc at 1.12 Å beneath it as cut", "half a plane of N, with N at 1.05 Å and W at 1.36 Å beneath it as cut"]}, "method": {"name": "r²SCAN on a slab", "program": "dft"}, "notes": ["The cut leaves half of one plane on each side, and a face that ends in a whole plane can have very different values.", "The cut breaks 9.7 Sc–N (2.19 to 2.27 Å) and 9.7 W–N (1.87 to 2.24 Å) bonds per nm², for the two new faces together.", "The slab's two sides differ, so its energy and stress are their means, and any pair of numbers is in the order of the terminations.", "The slab is bare and stoichiometric. A learned potential (PET-OMat) chose its cut.", "The values leave out spin–orbit coupling.", "The remaining notes are on the crystal's structure and ground state.", "The gap in r²SCAN is typically 20 to 30% too narrow, by our tests.", "With spin–orbit coupling a gap in r²SCAN is usually too narrow, so it needn't be nearer the real one than the gap without."], "caution": "Some of these results are doubtful; see the notes after them.", "structure": {"cell": {"a": 5.318, "c": 14.16}, "sites": [["Sc", "6a", 0, 0, 0], ["W", "6a", 0, 0, 0.2207], ["N", "18b", 0.0545, 0.3402, 0.2782]], "relaxed_in": "r²SCAN", "starting_structure": "a calculated one from the Alexandria database", "slab": {"atoms": 120, "thickness_A": 16.8, "surface_cell": {"a": 9.39, "b": 9.39, "gamma": 68.9}}}, "values": {"mean_surface_energy_J_per_m2": null, "ionisation_energy_eV": null, "electron_affinity_eV": null}, "ground_state": {"method": "r²SCAN", "program": "dft", "energy_above_hull_meV_per_atom": 49, "magnetic_order": "none"}, "notes_on_the_results": {"notes": ["As cut, the slab has an electric field inside, from a polar cut or from charge that passes between its sides, and it wasn't relaxed. Another termination of this face needn't have one. Such a field tilts a slab's levels, and makes its energy depend on its thickness. So its figures are unreliable, and none is given as a value."], "on_the_method": {"known_error": "None applies, since it gives no value."}}, "run_times": {"this_property": ["The learned potential PET-OMat, first guess at the structure, which DFT may not use (10 atoms): 11 s on 4 vCPUs (Intel Xeon).", "The learned potential PET-OMat, screening and relaxations of candidate slabs, 5 runs (at most 128 atoms): from 1.8 min (1 face) to 7.1 min (13 faces) on 16 vCPUs, summing to 16 min.", "r²SCAN relaxation in a fixed cell (40 atoms, 9 k-points, cell with vacuum, 8 steps): 58 s on 4 vCPUs (Intel Xeon 6975P-C).", "r²SCAN relaxation in a fixed cell (60 atoms, 9 k-points, cell with vacuum, 9 steps): 38 s on 16 vCPUs (AMD EPYC).", "r²SCAN single point, 8 runs: from 10 s (10 atoms, 96 k-points) to 41 s (40 atoms, 12 k-points, cell with vacuum) on 4 vCPUs, summing to 2.5 min.", "r²SCAN single point, 16 runs: from 11 s (50 atoms, 16 k-points, cell with vacuum) to 6.0 min (100 atoms, 49 k-points, cell with vacuum) on 16 vCPUs (AMD EPYC), summing to 23 min.", "r²SCAN single point with band energies (60 atoms, 12 k-points, bands at 29 k-points, cell with vacuum): 55 s on 16 vCPUs (AMD EPYC).", "r²SCAN single point with band energies, 2 runs (10 atoms, bands at 1 k-point): 6 s (108 k-points) and 6 s (4×4×4 k-mesh) on 4 vCPUs (AMD EPYC).", "HSE06 single point with band energies (10 atoms, 108 k-points, bands at 4 k-points): 30 s on 16 vCPUs (AMD EPYC).", "HSE06 single point (40 atoms, 6 k-points, cell with vacuum): 63 s on 16 vCPUs (AMD EPYC).", "Together these used 12 vCPU-hours.", "These runs were for 6 cuts of its faces together."]}}